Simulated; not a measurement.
{"material": "amorphous Be₀.₉Ti₀.₁O₁.₁ on Ge", "family": "amorphous insulators on silicon, germanium and other cubic channels", "design": {"channel": "Ge", "host": "Be", "guest": "Ti", "share": 0.1, "nitrogen": 0}, "what": "one cell of amorphous Be₀.₉Ti₀.₁O₁.₁", "formula": "Be61Ti7O75", "method": "Quenched from the melt with the learned potential PET-MAD, which also gave the vibrations, and relaxed with its cell in r²SCAN (our DFT code). The gap with vibrations is from one snapshot, so its difference from the gap at rest is noisy. A gap is at Γ. It passes over one filled level for every 20 anions, and up to as many empty ones that are spread over fewer than ten atoms. The optical permittivity is from r²SCAN in VASP.", "check_against_measurements": {"summary": "This method failed its check, against internal photoemission from one group on 12 channels and photoemission from seven groups on silicon. Between channels, a change in the insulator's conduction edge over the channel's valence edge was 0.68 eV off (root mean square), where 0.5 was allowed and predicting no change gives 0.70. A change of insulator was 0.69 eV off for electrons, against 0.64, and 0.87 for holes, against 0.92. Without silica, both were about twice as far off as predicting no change. Against internal photoemission, the conduction edges of insulators other than silica lay 0.5 eV too low on silicon, on average, and 0.5 eV too high on germanium. Barriers for holes were 0.7 eV too high on average, and Al₂O₃'s and HfO₂'s on silicon 0.9 to 2.3 eV too high. Nine of the alloy channels weren't compared, SiGe among them. The channel's gap, which the barrier for electrons subtracts, is unchecked, as are the density, the permittivity and the bonds.", "properties": {}}, "caveats": ["By our own rule, a cell is partly crystallised if its cations' strongest Bragg peak is over half a perfect crystal's. Glassy ones have 0.15 to 0.4 of it, and some lie between.", "The hybrid's gaps of these glasses can miss those of real films by about 2 eV either way. Silica's is 9.9 eV against a measured 8.9 (Afanas'ev and Stesmans, 2000)."], "quench_ps": 15.6, "partly_crystallised": false, "density_g_cm3": 2.497, "optical_permittivity_zz": 2.976, "gap_ev": {"r2scan": 3.75, "hse06": 5.077, "dielectric_dependent_pbe0": 6.763, "dielectric_dependent_pbe0_with_vibrations": 6.593}, "cations": {"Be": {"anions_around": 3.443, "median_bond_angstrom": 1.579}, "Ti": {"anions_around": 5.143, "median_bond_angstrom": 1.917}}, "largest_force_left_ev_angstrom": 0.016, "structure_from_learned_potential": {"lattice_angstrom": [[11.172, 0.0, 0.0], [0.0, 11.172, 0.0], [0.0, 0.0, 11.172]], "sites_fractional": [["O", 0.9976, 0.5415, 0.1325], ["O", 0.0763, 0.9157, 0.005], ["O", 0.0583, 0.9626, 0.3647], ["Be", 0.1028, 0.1563, 0.1519], ["O", 0.6838, 0.5054, 0.4759], ["O", 0.2246, 0.8772, 0.7454], ["Be", 0.3964, 0.6654, 0.5582], ["Ti", 0.1312, 0.6351, 0.1753], ["O", 0.9637, 0.15, 0.1388], ["O", 0.3172, 0.3254, 0.6569], ["O", 0.2266, 0.4814, 0.8298], ["O", 0.8769, 0.5626, 0.3429], ["Be", 0.0148, 0.5627, 0.6382], ["Be", 0.6639, 0.218, 0.0428], ["Be", 0.0034, 0.5231, 0.9972], ["O", 0.1064, 0.2516, 0.2865], ["O", 0.3247, 0.3618, 0.2705], ["Be", 0.3409, 0.0389, 0.4633], ["O", 0.4658, 0.5069, 0.0644], ["Ti", 0.7118, 0.5809, 0.3243], ["Be", 0.8594, 0.0654, 0.1206], ["Be", 0.2788, 0.4716, 0.3428], ["Be", 0.9645, 0.5989, 0.4483], ["O", 0.4446, 0.8276, 0.229], ["Be", 0.1911, 0.6088, 0.923], ["Be", 0.5701, 0.0101, 0.5137], ["Be", 0.4553, 0.1561, 0.1715], ["O", 0.8911, 0.3586, 0.5292], ["Be", 0.9839, 0.6775, 0.8132], ["O", 0.2947, 0.0987, 0.7037], ["Be", 0.2418, 0.2437, 0.5639], ["Be", 0.7601, 0.7472, 0.7084], ["O", 0.0733, 0.5177, 0.5145], ["O", 0.6717, 0.5748, 0.9374], ["Ti", 0.7762, 0.4667, 0.6101], ["O", 0.0508, 0.6983, 0.6919], ["Be", 0.7209, 0.8536, 0.4103], ["O", 0.6808, 0.6127, 0.6941], ["Be", 0.047, 0.182, 0.7934], ["O", 0.484, 0.1994, 0.2982], ["Be", 0.8127, 0.7902, 0.904], ["O", 0.4753, 0.5392, 0.5623], ["O", 0.3086, 0.1742, 0.4601], ["Be", 0.192, 0.7382, 0.7108], ["Be", 0.007, 0.9601, 0.8924], ["O", 0.6467, 0.3239, 0.1348], ["O", 0.5883, 0.2134, 0.929], ["O", 0.6211, 0.8869, 0.4968], ["O", 0.2036, 0.5763, 0.3015], ["Be", 0.5897, 0.2148, 0.3831], ["O", 0.4557, 0.9393, 0.7919], ["O", 0.9186, 0.2298, 0.781], ["O", 0.8785, 0.3544, 0.2204], ["Be", 0.4579, 0.2513, 0.9564], ["O", 0.8473, 0.6846, 0.8153], ["Be", 0.9351, 0.0219, 0.3731], ["Be", 0.9146, 0.3696, 0.8036], ["O", 0.2907, 0.455, 0.4746], ["O", 0.5114, 0.1649, 0.7], ["Be", 0.7837, 0.8473, 0.1205], ["Be", 0.195, 0.014, 0.7448], ["Be", 0.9585, 0.2446, 0.2455], ["O", 0.4943, 0.748, 0.661], ["Be", 0.6066, 0.1537, 0.8075], ["Be", 0.3886, 0.2624, 0.3834], ["Be", 0.8314, 0.9526, 0.5548], ["Ti", 0.5099, 0.592, 0.9317], ["Be", 0.4214, 0.0339, 0.6869], ["O", 0.7269, 0.1035, 0.094], ["O", 0.2958, 0.9505, 0.3667], ["O", 0.1839, 0.041, 0.1729], ["Be", 0.892, 0.4933, 0.2147], ["O", 0.1063, 0.2648, 0.538], ["Be", 0.8284, 0.1422, 0.7258], ["O", 0.484, 0.7539, 0.9098], ["O", 0.491, 0.0352, 0.1216], ["O", 0.9329, 0.1652, 0.3833], ["Be", 0.103, 0.3052, 0.9699], ["Be", 0.494, 0.8327, 0.5423], ["O", 0.7986, 0.743, 0.0346], ["Be", 0.1931, 0.9596, 0.0626], ["Be", 0.3119, 0.5765, 0.7615], ["O", 0.0494, 0.6247, 0.917], ["O", 0.6748, 0.7428, 0.3275], ["O", 0.6199, 0.1331, 0.4929], ["O", 0.2654, 0.6929, 0.8357], ["O", 0.3742, 0.2749, 0.8589], ["O", 0.1425, 0.2776, 0.8343], ["O", 0.4383, 0.9833, 0.553], ["Be", 0.7506, 0.5722, 0.8146], ["Be", 0.273, 0.3456, 0.8041], ["O", 0.8276, 0.9424, 0.4133], ["Be", 0.6263, 0.0117, 0.1209], ["O", 0.4259, 0.2617, 0.09], ["O", 0.7506, 0.5485, 0.1664], ["Be", 0.5807, 0.8091, 0.2384], ["Be", 0.9452, 0.7436, 0.5813], ["O", 0.7222, 0.0819, 0.7895], ["O", 0.6571, 0.8841, 0.1544], ["Be", 0.7483, 0.3188, 0.2314], ["Be", 0.1798, 0.989, 0.302], ["Be", 0.7583, 0.9549, 0.8165], ["Ti", 0.798, 0.2223, 0.4954], ["Be", 0.541, 0.6086, 0.6724], ["O", 0.7132, 0.2669, 0.3536], ["O", 0.0187, 0.4374, 0.7073], ["Be", 0.5478, 0.4658, 0.4555], ["Be", 0.0363, 0.824, 0.3526], ["O", 0.2684, 0.6346, 0.625], ["O", 0.8862, 0.9318, 0.1486], ["Be", 0.3749, 0.8354, 0.3505], ["Be", 0.207, 0.5464, 0.5291], ["Be", 0.2091, 0.3074, 0.2068], ["Ti", 0.342, 0.8457, 0.8697], ["O", 0.8762, 0.9165, 0.8792], ["O", 0.5493, 0.4864, 0.308], ["O", 0.6965, 0.3036, 0.6114], ["Ti", 0.4944, 0.3934, 0.1743], ["O", 0.4545, 0.5481, 0.7872], ["Be", 0.0631, 0.2205, 0.4152], ["O", 0.8438, 0.0884, 0.5954], ["Be", 0.1003, 0.4184, 0.816], ["O", 0.0028, 0.4016, 0.9324], ["Be", 0.4161, 0.9198, 0.1269], ["O", 0.0015, 0.7381, 0.4511], ["O", 0.0685, 0.7893, 0.2146], ["O", 0.1657, 0.2681, 0.0815], ["O", 0.6847, 0.8369, 0.7998], ["O", 0.2299, 0.6164, 0.056], ["Be", 0.0306, 0.3802, 0.5692], ["O", 0.4922, 0.3277, 0.4873], ["O", 0.8869, 0.5968, 0.5805], ["Be", 0.7432, 0.6201, 0.0503], ["O", 0.8007, 0.4461, 0.7788], ["Be", 0.0084, 0.8768, 0.1204], ["Be", 0.3911, 0.4123, 0.5623], ["O", 0.316, 0.9071, 0.0233], ["O", 0.8415, 0.8299, 0.6208], ["Be", 0.5448, 0.8225, 0.781], ["Be", 0.5713, 0.2359, 0.5864], ["O", 0.4095, 0.7583, 0.4563], ["O", 0.0743, 0.0479, 0.8045], ["Be", 0.38, 0.2158, 0.7335]]}, "structure_after_r2scan": {"lattice_angstrom": [[11.221, -0.189, -0.168], [-0.189, 10.975, 0.141], [-0.168, 0.141, 11.267]], "sites_fractional": [["O", 0.9882, 0.5483, 0.1254], ["O", 0.0739, 0.9185, 0.0051], ["O", 0.059, 0.9687, 0.3619], ["Be", 0.1036, 0.1576, 0.1521], ["O", 0.6842, 0.508, 0.4782], ["O", 0.2277, 0.8779, 0.7461], ["Be", 0.3954, 0.6615, 0.5606], ["Ti", 0.1264, 0.6386, 0.1726], ["O", 0.9658, 0.1528, 0.1421], ["O", 0.3175, 0.3287, 0.6592], ["O", 0.2316, 0.4772, 0.8373], ["O", 0.8782, 0.5608, 0.3425], ["Be", 0.0185, 0.5617, 0.6379], ["Be", 0.662, 0.2202, 0.0437], ["Be", 0.0026, 0.5211, 0.9944], ["O", 0.1075, 0.2584, 0.2911], ["O", 0.328, 0.3661, 0.2726], ["Be", 0.3399, 0.0363, 0.4599], ["O", 0.468, 0.5109, 0.0647], ["Ti", 0.7126, 0.5802, 0.3254], ["Be", 0.8592, 0.0678, 0.121], ["Be", 0.2766, 0.4727, 0.3428], ["Be", 0.9661, 0.5978, 0.4484], ["O", 0.4437, 0.8232, 0.2299], ["Be", 0.1949, 0.6089, 0.927], ["Be", 0.5687, 0.0096, 0.514], ["Be", 0.4524, 0.1559, 0.1747], ["O", 0.8923, 0.3571, 0.5338], ["Be", 0.9872, 0.6772, 0.8096], ["O", 0.2887, 0.1024, 0.6866], ["Be", 0.2436, 0.2247, 0.5754], ["Be", 0.7607, 0.7484, 0.7081], ["O", 0.0741, 0.5165, 0.5169], ["O", 0.6758, 0.5706, 0.9353], ["Ti", 0.7757, 0.4647, 0.6137], ["O", 0.0539, 0.6985, 0.691], ["Be", 0.7179, 0.8538, 0.412], ["O", 0.6835, 0.6097, 0.6937], ["Be", 0.0451, 0.1792, 0.7897], ["O", 0.481, 0.2023, 0.3001], ["Be", 0.82, 0.7908, 0.9038], ["O", 0.4779, 0.5401, 0.5649], ["O", 0.3059, 0.1721, 0.4596], ["Be", 0.195, 0.7368, 0.7119], ["Be", 0.0069, 0.9616, 0.8895], ["O", 0.643, 0.324, 0.1347], ["O", 0.5848, 0.2134, 0.9299], ["O", 0.6183, 0.8873, 0.4937], ["O", 0.1914, 0.5687, 0.2977], ["Be", 0.594, 0.2078, 0.3758], ["O", 0.4564, 0.9441, 0.7886], ["O", 0.9181, 0.2261, 0.7817], ["O", 0.8784, 0.3547, 0.2173], ["Be", 0.4561, 0.2463, 0.9591], ["O", 0.8513, 0.6872, 0.8162], ["Be", 0.9361, 0.0244, 0.3737], ["Be", 0.9175, 0.3669, 0.8061], ["O", 0.2914, 0.462, 0.4735], ["O", 0.5081, 0.1697, 0.6976], ["Be", 0.7809, 0.8458, 0.1168], ["Be", 0.1919, 0.013, 0.7371], ["Be", 0.9618, 0.2483, 0.2458], ["O", 0.4953, 0.7481, 0.6617], ["Be", 0.6019, 0.1563, 0.8084], ["Be", 0.3897, 0.2642, 0.3874], ["Be", 0.831, 0.9524, 0.5544], ["Ti", 0.5152, 0.5924, 0.9307], ["Be", 0.4189, 0.037, 0.6802], ["O", 0.7277, 0.1064, 0.0961], ["O", 0.2966, 0.9473, 0.362], ["O", 0.1856, 0.0432, 0.1698], ["Be", 0.8886, 0.4969, 0.2138], ["O", 0.1076, 0.2588, 0.5451], ["Be", 0.8205, 0.1453, 0.7243], ["O", 0.4878, 0.7571, 0.9096], ["O", 0.4936, 0.0366, 0.1284], ["O", 0.9331, 0.1687, 0.3864], ["Be", 0.1028, 0.3023, 0.9722], ["Be", 0.4926, 0.8309, 0.5412], ["O", 0.8015, 0.7435, 0.0325], ["Be", 0.1942, 0.9614, 0.0609], ["Be", 0.3146, 0.5741, 0.7655], ["O", 0.0545, 0.6223, 0.9127], ["O", 0.6743, 0.7435, 0.3278], ["O", 0.6174, 0.1357, 0.4926], ["O", 0.2715, 0.6911, 0.8376], ["O", 0.3701, 0.2616, 0.8602], ["O", 0.1408, 0.2733, 0.8393], ["O", 0.4378, 0.9817, 0.552], ["Be", 0.7535, 0.5691, 0.8156], ["Be", 0.2717, 0.3397, 0.8086], ["O", 0.8261, 0.9457, 0.414], ["Be", 0.6264, 0.0105, 0.1197], ["O", 0.4223, 0.2613, 0.0897], ["O", 0.7461, 0.5493, 0.1686], ["Be", 0.5793, 0.8048, 0.2352], ["Be", 0.9438, 0.7425, 0.5778], ["O", 0.7143, 0.0854, 0.7893], ["O", 0.653, 0.8772, 0.1438], ["Be", 0.7485, 0.3181, 0.2276], ["Be", 0.1806, 0.9901, 0.2988], ["Be", 0.7539, 0.9578, 0.8174], ["Ti", 0.8003, 0.2219, 0.4936], ["Be", 0.5435, 0.6079, 0.6741], ["O", 0.7146, 0.268, 0.351], ["O", 0.0221, 0.4354, 0.7097], ["Be", 0.5465, 0.4691, 0.4576], ["Be", 0.0379, 0.8268, 0.3512], ["O", 0.2697, 0.6314, 0.6297], ["O", 0.8845, 0.9319, 0.1486], ["Be", 0.374, 0.8319, 0.3481], ["Be", 0.2076, 0.5449, 0.5316], ["Be", 0.2094, 0.3128, 0.2112], ["Ti", 0.3458, 0.848, 0.8712], ["O", 0.874, 0.9237, 0.878], ["O", 0.5504, 0.4873, 0.3091], ["O", 0.6995, 0.3015, 0.6126], ["Ti", 0.4934, 0.3934, 0.1763], ["O", 0.4567, 0.5463, 0.7888], ["Be", 0.0668, 0.2226, 0.4188], ["O", 0.839, 0.0874, 0.5984], ["Be", 0.1033, 0.4175, 0.8192], ["O", 0.0047, 0.3974, 0.9333], ["Be", 0.416, 0.9182, 0.1278], ["O", 0.0019, 0.7408, 0.451], ["O", 0.0704, 0.7945, 0.2162], ["O", 0.1667, 0.2741, 0.0862], ["O", 0.6842, 0.8364, 0.7926], ["O", 0.2286, 0.6207, 0.0604], ["Be", 0.0336, 0.3754, 0.5738], ["O", 0.4876, 0.3311, 0.4907], ["O", 0.8905, 0.5942, 0.5795], ["Be", 0.7449, 0.6174, 0.0495], ["O", 0.8055, 0.4446, 0.7818], ["Be", 0.0065, 0.8818, 0.1212], ["Be", 0.3892, 0.4133, 0.5627], ["O", 0.3159, 0.9096, 0.0222], ["O", 0.8418, 0.8261, 0.6166], ["Be", 0.544, 0.8248, 0.7776], ["Be", 0.5697, 0.2397, 0.5826], ["O", 0.4058, 0.7547, 0.4567], ["O", 0.0745, 0.0437, 0.7954], ["Be", 0.3819, 0.2204, 0.732]]}, "run_times": ["r²SCAN and HSE06 on the channel's crystal in our DFT code (8 atoms): 44 s on 16 vCPUs (Intel Xeon).", "melt, quench and vibrations of the glass with PET-MAD, 6 runs (143 atoms): 4,485 to 5,767 s each on 4 vCPUs (AMD EPYC).", "r²SCAN relaxation of the glass in our DFT code, 6 runs (143 atoms): 129 to 551 s each on 16 vCPUs (AMD EPYC, Intel Xeon).", "levels of the glass in our DFT code, once with HSE06 and twice with dielectric-dependent PBE0, 6 runs (143 atoms): 207 to 788 s each on 16 vCPUs (AMD EPYC, Intel Xeon).", "melt and quench of the insulator on the channel with PET-MAD, 10 runs (278 atoms): 787 to 2,711 s each on 16 vCPUs (AMD EPYC, Intel Xeon).", "r²SCAN relaxation of the stack in our DFT code, 10 runs (278 atoms): 157 to 443 s each on 16 vCPUs (AMD EPYC, Intel Xeon)."]}